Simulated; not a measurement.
{"formula": "C14H15N3O4S", "space_group": "P-1", "property": "electric field gradients and quadrupole couplings", "method": {"name": "r²SCAN+rVV10", "program": "dft", "known_error": "In our tests on 74 crystals, 83 quadrupole couplings of various elements lay typically 10% from the measured ones, and within 25% four times in five, though small ones can be far off."}, "notes": ["The gradients are for atoms at rest. Vzz is the tensor's principal value of largest size. A coupling is the size of eQVzz/h, for the isotope's tabulated quadrupole moment Q (Stone, IAEA, INDC(NDS)-0833, 2021). A site's number counts its element's sites in the structure's order.", "Our tests had no ²H, and no ¹⁴N in a molecule. Where water or a CH₃, NH₃ or NH₄ group turns, a measured coupling is an average, and can be far smaller."], "caution": "Some of these results are doubtful; see the notes after them.", "values": {"sites": {"C1": {"Vzz_1e21_V_per_m2": -3.05, "asymmetry": 0.7}, "C2": {"Vzz_1e21_V_per_m2": 3.26, "asymmetry": 0.2}, "C3": {"Vzz_1e21_V_per_m2": 3.22, "asymmetry": 0.27}, "C4": {"Vzz_1e21_V_per_m2": 5.07, "asymmetry": 0.12}, "C5": {"Vzz_1e21_V_per_m2": 2.69, "asymmetry": 0.31}, "C6": {"Vzz_1e21_V_per_m2": 1.5, "asymmetry": 0.59}, "C7": {"Vzz_1e21_V_per_m2": 3.01, "asymmetry": 0.03}, "C8": {"Vzz_1e21_V_per_m2": -3.09, "asymmetry": 0.89}, "C9": {"Vzz_1e21_V_per_m2": 2.98, "asymmetry": 0.64}, "C10": {"Vzz_1e21_V_per_m2": 3.4, "asymmetry": 0.02}, "C11": {"Vzz_1e21_V_per_m2": 2.56, "asymmetry": 0.69}, "C12": {"Vzz_1e21_V_per_m2": 0.65, "asymmetry": 0.52}, "C13": {"Vzz_1e21_V_per_m2": -3.36, "asymmetry": 0.7}, "C14": {"Vzz_1e21_V_per_m2": 0.56, "asymmetry": 0.27}, "H1": {"Vzz_1e21_V_per_m2": 2.91, "asymmetry": 0.05, "isotope": "2H", "quadrupole_coupling_size_MHz": 0.201, "highest_NQR_line_MHz": 0.154}, "H2": {"Vzz_1e21_V_per_m2": 2.84, "asymmetry": 0.04, "isotope": "2H", "quadrupole_coupling_size_MHz": 0.196, "highest_NQR_line_MHz": 0.149}, "H3": {"Vzz_1e21_V_per_m2": 2.76, "asymmetry": 0.07, "isotope": "2H", "quadrupole_coupling_size_MHz": 0.191, "highest_NQR_line_MHz": 0.147}, "H4": {"Vzz_1e21_V_per_m2": 2.7, "asymmetry": 0.08, "isotope": "2H", "quadrupole_coupling_size_MHz": 0.186, "highest_NQR_line_MHz": 0.143}, "H5": {"Vzz_1e21_V_per_m2": 3.06, "asymmetry": 0.19, "isotope": "2H", "quadrupole_coupling_size_MHz": 0.211, "highest_NQR_line_MHz": 0.168}, "H6": {"Vzz_1e21_V_per_m2": 2.66, "asymmetry": 0.08, "isotope": "2H", "quadrupole_coupling_size_MHz": 0.184, "highest_NQR_line_MHz": 0.142}, "H7": {"Vzz_1e21_V_per_m2": 2.53, "asymmetry": 0.01, "isotope": "2H", "quadrupole_coupling_size_MHz": 0.175, "highest_NQR_line_MHz": 0.131}, "H8": {"Vzz_1e21_V_per_m2": 2.79, "asymmetry": 0.04, "isotope": "2H", "quadrupole_coupling_size_MHz": 0.193, "highest_NQR_line_MHz": 0.146}, "H9": {"Vzz_1e21_V_per_m2": 2.81, "asymmetry": 0.04, "isotope": "2H", "quadrupole_coupling_size_MHz": 0.194, "highest_NQR_line_MHz": 0.148}, "H10": {"Vzz_1e21_V_per_m2": 2.82, "asymmetry": 0.06, "isotope": "2H", "quadrupole_coupling_size_MHz": 0.195, "highest_NQR_line_MHz": 0.149}, "H11": {"Vzz_1e21_V_per_m2": 2.84, "asymmetry": 0.03, "isotope": "2H", "quadrupole_coupling_size_MHz": 0.196, "highest_NQR_line_MHz": 0.149}, "H12": {"Vzz_1e21_V_per_m2": 3.19, "asymmetry": 0.19, "isotope": "2H", "quadrupole_coupling_size_MHz": 0.221, "highest_NQR_line_MHz": 0.176}, "H13": {"Vzz_1e21_V_per_m2": 2.86, "asymmetry": 0.05, "isotope": "2H", "quadrupole_coupling_size_MHz": 0.197, "highest_NQR_line_MHz": 0.151}, "H14": {"Vzz_1e21_V_per_m2": 2.75, "asymmetry": 0.03, "isotope": "2H", "quadrupole_coupling_size_MHz": 0.19, "highest_NQR_line_MHz": 0.144}, "H15": {"Vzz_1e21_V_per_m2": 2.77, "asymmetry": 0.04, "isotope": "2H", "quadrupole_coupling_size_MHz": 0.192, "highest_NQR_line_MHz": 0.146}, "O1": {"Vzz_1e21_V_per_m2": -22.4, "asymmetry": 0.65, "isotope": "17O", "quadrupole_coupling_size_MHz": 13.9, "highest_NQR_line_MHz": 3.89}, "O2": {"Vzz_1e21_V_per_m2": -14.6, "asymmetry": 0.26, "isotope": "17O", "quadrupole_coupling_size_MHz": 9.07, "highest_NQR_line_MHz": 2.69}, "O3": {"Vzz_1e21_V_per_m2": -22.3, "asymmetry": 0.65, "isotope": "17O", "quadrupole_coupling_size_MHz": 13.8, "highest_NQR_line_MHz": 3.87}, "O4": {"Vzz_1e21_V_per_m2": 15.5, "asymmetry": 0.34, "isotope": "17O", "quadrupole_coupling_size_MHz": 9.58, "highest_NQR_line_MHz": 2.81}, "N1": {"Vzz_1e21_V_per_m2": -2.51, "asymmetry": 0.07, "Vzz_axis": "at 61° to its shortest bond (to O)", "isotope": "14N", "quadrupole_coupling_size_MHz": 1.24, "highest_NQR_line_MHz": 0.952}, "N2": {"Vzz_1e21_V_per_m2": -6.72, "asymmetry": 0.42, "Vzz_axis": "at 87° to the line to its nearest atom, an H", "isotope": "14N", "quadrupole_coupling_size_MHz": 3.32, "highest_NQR_line_MHz": 2.84}, "N3": {"Vzz_1e21_V_per_m2": -7.6, "asymmetry": 0.35, "Vzz_axis": "at 82° to the line to its nearest atom, an H", "isotope": "14N", "quadrupole_coupling_size_MHz": 3.76, "highest_NQR_line_MHz": 3.14}, "S": {"Vzz_1e21_V_per_m2": 20.7, "asymmetry": 0.69, "isotope": "33S", "quadrupole_coupling_size_MHz": 34.8, "highest_NQR_line_MHz": 18.8}}}, "structure": {"cell": {"a": 7.323, "b": 8.962, "c": 11.201, "alpha": 73.97, "beta": 75.17, "gamma": 83.31}, "sites": [["C", "2i", 0.0628, 0.1253, 0.1003], ["C", "2i", 0.115, 0.2507, -0.0036], ["C", "2i", 0.1417, 0.9758, 0.1037], ["C", "2i", 0.2503, 0.1977, 0.4247], ["C", "2i", 0.2534, 0.2281, 0.8912], ["C", "2i", 0.2676, 0.7014, 0.4993], ["C", "2i", 0.2777, 0.9539, 0.9975], ["C", "2i", 0.289, 0.3012, 0.5896], ["C", "2i", 0.319, 0.371, 0.7834], ["C", "2i", 0.3337, 0.0792, 0.8925], ["C", "2i", 0.368, 0.5636, 0.2054], ["C", "2i", 0.3764, 0.119, 0.3287], ["C", "2i", 0.3904, 0.6651, 0.3811], ["C", "2i", 0.4173, 0.3354, 0.658], ["H", "2i", 0.0465, 0.3638, -0.0023], ["H", "2i", 0.0924, 0.8804, 0.1856], ["H", "2i", 0.1344, 0.6445, 0.525], ["H", "2i", 0.1437, 0.122, 0.4934], ["H", "2i", 0.1451, 0.6323, 0.333], ["H", "2i", 0.1796, 0.304, 0.3786], ["H", "2i", 0.1941, 0.4481, 0.7712], ["H", "2i", 0.2361, 0.8267, 0.4835], ["H", "2i", 0.29, 0.0785, 0.2786], ["H", "2i", 0.3389, 0.838, 0.996], ["H", "2i", 0.3358, 0.6666, 0.5787], ["H", "2i", 0.3871, 0.4959, 0.9021], ["H", "2i", 0.4407, 0.0606, 0.8104], ["H", "2i", 0.4554, 0.0194, 0.3766], ["H", "2i", 0.4768, 0.1992, 0.2583], ["O", "2i", 0.1172, 0.9545, 0.6938], ["O", "2i", 0.1173, 0.3268, 0.6192], ["O", "2i", 0.1703, 0.7204, 0.8033], ["O", "2i", 0.3725, 0.2374, 0.4935], ["N", "2i", 0.0848, 0.8479, 0.7915], ["N", "2i", 0.2891, 0.627, 0.306], ["N", "2i", 0.4443, 0.4534, 0.8242], ["S", "2i", 0.2304, 0.5041, 0.1302]], "relaxed_in": "r²SCAN+rVV10", "starting_structure": "a measured one from the Crystallography Open Database"}, "ground_state": {"method": "r²SCAN+rVV10", "program": "dft", "energy_above_hull_meV_per_atom": 277, "magnetic_order": "none"}, "notes_on_the_results": {"notes": ["By Löwdin's projections, N1's p orbital along the axis of Vzz holds 1.13 electrons, and the two across it 1.06 each on average; N2's p orbital along the axis of Vzz holds 1.57 electrons, and the two across it 1.24 each on average; N3's p orbital along the axis of Vzz holds 1.58 electrons, and the two across it 1.23 each on average. These counts move charge from anions to cations, so they compare only between sites with like neighbours, and to about 0.03 electron. In our tests such counts followed large changes of a gradient, but not always those of about 10%.", "Where the asymmetry is near 1, Vzz's sign and axis say little.", "The remaining notes are on the crystal's structure and ground state.", "Its volume ends 6% smaller than in the measured structure from which it began. The calculation leaves out thermal and zero-point expansion.", "In our tests on crystals of molecules, so narrow a gap in r²SCAN+rVV10 was typically 25 to 40% narrower than HSE06's, which may itself be too narrow."]}, "run_times": {"this_property": ["r²SCAN+rVV10 single point with electric field gradients (74 atoms, 60 k-points): 31 s on 16 vCPUs (Intel Xeon).", "r²SCAN+rVV10 single point (74 atoms, 60 k-points): 30 s on 16 vCPUs (AMD EPYC).", "Together these used 16 vCPU-minutes."]}}